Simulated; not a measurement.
{"formula": "MgNiPd2", "space_group": "P4/mmm", "property": "electric field gradients and quadrupole couplings", "method": {"name": "r²SCAN", "program": "our DFT code", "known_error": "In our tests on 74 crystals, none a known magnet or with a U, 83 quadrupole couplings lay typically 10% from the measured ones, but small ones can be far off, and in four salts with nearly degenerate d orbitals Fe's Mössbauer splittings were mostly 1.6 to 3 times too large."}, "notes": ["The gradients are for atoms at rest. Vzz is the tensor's principal value of largest size. A coupling is the size of eQVzz/h, for the isotope's tabulated quadrupole moment Q (Stone, IAEA, INDC(NDS)-0833, 2021).", "The gradient at Pd is what is left of large parts that cancel. In our repeats of gradients over 0.3 × 10²¹ V/m² that passed our other checks, our DFT code's and VASP's sizes differed by over a quarter at 3 of 36 sites of Pd and 12 of 55 of Pt.", "The gradient at Ni is less sure than the known error says. In our repeats of gradients over 0.3 × 10²¹ V/m² that passed our other checks, our DFT code's and VASP's sizes differed by over a quarter at 17 of 48 sites of Ni and 12 of 44 of Ir, against 4% of all others.", "The gradients are those of the magnetic state, whose order, uneven filling of the orbitals or slight distortion can give a site a gradient or an asymmetry that the structure's symmetry forbids. Where it makes a site's atoms differ, the largest is given. An NQR line leaves out the hyperfine field of that order, which would split it.", "The remaining notes are on the crystal's structure and ground state.", "r²SCAN can give a metal moments that are too large, or that the real one lacks, and can choose the wrong order."], "caution": "Some of these results are doubtful; see the notes after them.", "values": {"sites": {"Mg": {"Vzz_1e21_V_per_m2": -0.08, "asymmetry": 0.0, "Vzz_axis": "along c", "isotope": "25Mg", "quadrupole_coupling_size_MHz": 0.406, "highest_NQR_line_MHz": 0.122}, "Ni": {"Vzz_1e21_V_per_m2": 6.82, "asymmetry": 0.0, "isotope": "61Ni", "quadrupole_coupling_size_MHz": 26.7, "highest_NQR_line_MHz": 13.4}, "Pd": {"Vzz_1e21_V_per_m2": -4.05, "asymmetry": 0.44, "isotope": "105Pd", "quadrupole_coupling_size_MHz": 64.6, "highest_NQR_line_MHz": 18.7}}}, "structure": {"cell": {"a": 4.286, "c": 3.053}, "sites": [["Mg", "1a", 0, 0, 0], ["Ni", "1c", 0.5, 0.5, 0], ["Pd", "2e", 0, 0.5, 0.5]], "relaxed_in": "r²SCAN", "starting_structure": "a calculated one from the Alexandria database"}, "ground_state": {"method": "r²SCAN", "program": "our DFT code", "energy_above_hull_meV_per_atom": 94, "magnetic_order": "antiferromagnetic"}, "notes_on_the_results": {"notes": ["At Ni and Pd, a coarser mesh of k-points may change the gradient by up to a quarter, or by 0.04 × 10²¹ V/m² where it is small."]}, "run_times": {"this_property": ["Our DFT code, r²SCAN single point with electric field gradients, 2 runs (8 atoms, spin-polarised): 24 s (1,664 k-points) and 2.3 min (3,630 k-points) on 16 vCPUs."]}}